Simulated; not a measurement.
{"formula": "HfZrNb14", "space_group": "Cmmm", "property": "Bader charges", "method": {"name": "r²SCAN, with Bader's analysis of the density", "program": "our DFT code", "known_error": "In our tests on over 100 crystals, our DFT code's and VASP's mean charges of an element differed by 0.01 e in the median, and by about 0.3 e at most, in perchlorates, where our DFT code's match a calculation with all the electrons."}, "notes": ["Sites are numbered by element in the order of the structure's list, and are given only where an element's atoms differ by 0.05 e or more.", "A Bader charge is not an oxidation state: in a salt it's usually smaller, and in an alloy it also counts how the atoms share the space.", "Our own script averages the atoms' charges, and gives any maximum of the density on a bond between two like atoms of a non-metal or metalloid to those atoms.", "Electrons between the atoms, as in an electride, count as an atom's unless the density has a maximum there.", "The values leave out spin–orbit coupling."], "structure": {"cell": {"a": 6.664, "b": 9.621, "c": 9.252}, "sites": [["Hf", "2a", 0, 0, 0], ["Zr", "2b", 0.5, 0, 0], ["Nb", "2c", 0.5, 0, 0.5], ["Nb", "2d", 0, 0, 0.5], ["Nb", "4e", 0.25, 0.25, 0], ["Nb", "4f", 0.25, 0.25, 0.5], ["Nb", "8n", 0, 0.2488, 0.2489], ["Nb", "8o", 0.2502, 0, 0.2652]], "relaxed_in": "r²SCAN", "starting_structure": "a calculated one from the Alexandria database"}, "values": {"mean_charges_e": {"Hf": 0.66, "Zr": 0.82, "Nb": -0.11}, "charges_of_unlike_sites_e": {"Nb1": -0.05, "Nb2": -0.03, "Nb3": -0.36, "Nb4": 0.04, "Nb5": -0.06, "Nb6": -0.13}, "mean_basin_volumes_Å3": {"Hf": 17.1, "Zr": 16.1, "Nb": 18.8}}, "ground_state": {"method": "r²SCAN", "program": "our DFT code", "energy_above_hull_meV_per_atom": 41, "magnetic_order": "none"}, "run_times": {"this_property": ["Our DFT code, r²SCAN single point with Bader charges (16 atoms, 768 k-points): 40 s on 16 vCPUs (Intel Xeon)."]}}